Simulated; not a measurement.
{"pair": "He–In", "atomic_numbers": [2, 49], "series": ["Short-range repulsion between He and another atom", "Short-range repulsion between In and another atom"], "about": "The energy of two neutral atoms as they're pushed together, over that of the separate atoms in the same method. It sets how an ion scatters and slows in plasma etching, sputtering and implantation. Each value is that of the lowest electronic state found with the nuclei at rest. A real collision can be too fast to stay in that state, and can eject electrons, and in a solid the neighbours change the last few eV.", "method": "All-electron calculations in PySCF, spin-unrestricted, with scalar relativity (spin-free X2C), Gaussian nuclei, density fitting and no spin–orbit coupling. The basis is Dyall's uncontracted all-electron triple-zeta one, to which we added even-tempered diffuse functions, and d and f functions in its gaps. It has no counterpoise correction. Of the functionals, r²SCAN is the main one, and only ωB97M-V has a term for dispersion.", "search": "At each distance r²SCAN searched the spins and the numbers of filled σ, π, δ and φ orbitals, in the like double-zeta basis, with real orbitals and the symmetry C2v. It moved one electron at a time, tried the neighbouring distances' configurations and orbitals, and tried opposite spins on the two atoms. The other methods ranked up to twelve of its configurations within 2 eV of its lowest, in that basis. Its own lowest few and each of theirs were then run in the triple-zeta basis, where each method gives its lowest. They all start from r²SCAN's orbitals, so they can miss a state that it puts higher or lacks, as where Hartree–Fock would part the two spins further, or slide into another of the same symmetry. No solution's stability was tested, so one may be a saddle point, and too high. For each free atom, up to eight within 2 eV were run in every method. A d-block atom was also run from every high-spin filling of its s and d orbitals, and of their hybrids. Under about 100 eV, Hartree–Fock then made a like search of its own for the pair, and gives the lower of its two results. MP2 and CCSD(T) weren't run on that search's states.", "correlated_methods": "CCSD(T) is unrestricted MP2 in the triple-zeta basis, plus the difference between CCSD(T) and MP2 in the double-zeta one, without its highest empty orbitals. For the pair it's the lowest over the configurations that are lowest in r²SCAN, ωB97M-V or MP2. A run with an amplitude over 0.6 has broken down, and isn't counted, for the pair or for an atom. CCSD(T) also needs the same Hartree–Fock determinant in both bases. So under 100 eV it isn't given where a jump in the difference between their MP2 correlation energies suggests otherwise, as at about 0.2% of points. MP2 and CCSD(T) correlate the outer 23 of the 51 electrons, and are given only at distances where a gap still lies between those and the rest. In MP2 tests of four heavy pairs that freeze shallow shells, that raised the repulsion by up to 4% at 20 to 110 eV, and by up to 16% at a few eV.", "formulas": "ZBL, Kr–C and Molière aren't calculations of this pair. They're the general screened Coulomb formulas that simulators of sputtering and implantation use, with the last two on Firsov's screening length, as in SDTrimSP's manual (Mutzke et al., report IPP 2019-02).", "numerical_checks": "A sample of 89 pairs was searched again, about twice as widely. Atoms with open d shells are the hardest to search, and there is one such atom in 39 of those pairs, and two in 14. Of the sample's 1845 distances, the second search was over 0.05 eV lower at 5 (at worst by 0.08 eV, for Mg–La at 2.2 Å, or 4% of its energy of 2.11 eV), and the first at 4 (at worst by 0.12 eV, for Br–Zr at 2 Å, or 7.1% of its energy of -1.67 eV). At 24 test geometries of 12 pairs, a much finer grid, exact integrals on the same density, and dropping fewer nearly dependent functions each moved r²SCAN's repulsion by at most 0.004 eV, and at most 0.7%.", "lab_check": "This sort of pair hasn't been checked against measurements, which we have only for pairs of noble gases. Pairs of noble gases missed our check against 26 curves of 14 pairs, which were fitted to the scattering of fast beams between 1954 and 1974, and mostly come from one review (Leonas, Sov. Phys. Usp. 15, 266 (1973)). At the middles of those curves, from 0.4 to 78 eV, r²SCAN's closest approach is off by a mean 5.4% (the mark was 5%, the signed mean is +3.7% and the worst 13%), CCSD(T)'s by 5.4% and the ZBL formula's by 9.7%. In its changes between pairs, of a mean 0.61 Å, r²SCAN is off by 21% (the mark was a third), with the right sign in 219 of the 222 over 0.1 Å.", "free_atoms_in_r²SCAN": {"He": {"spin": 0, "highest_filled_level_eV": -16.54}, "In": {"spin": 1, "highest_filled_level_eV": -3.06}}, "energies_eV": [{"distance_Å": 0.07, "r²SCAN": 11401.3, "LDA": 11399.9, "PBE0": 11400.5, "ωB97M-V": 11401.3, "Hartree–Fock": 11401.4, "MP2": 11401.1, "CCSD(T)": 11401.3, "ZBL": 11874.9, "Kr–C": 11750.6, "Molière": 11192.0}, {"distance_Å": 0.1, "r²SCAN": 6611.5, "LDA": 6610.1, "PBE0": 6610.8, "ωB97M-V": 6611.6, "Hartree–Fock": 6611.5, "MP2": 6611.1, "CCSD(T)": 6611.3, "ZBL": 6926.6, "Kr–C": 6788.4, "Molière": 6486.8}, {"distance_Å": 0.125, "r²SCAN": 4562.0, "LDA": 4560.9, "PBE0": 4561.4, "ωB97M-V": 4562.1, "Hartree–Fock": 4561.9, "MP2": 4561.4, "CCSD(T)": 4561.6, "ZBL": 4815.0, "Kr–C": 4690.4, "Molière": 4490.2}, {"distance_Å": 0.15, "r²SCAN": 3318.3, "LDA": 3317.2, "PBE0": 3317.8, "ωB97M-V": 3318.4, "Hartree–Fock": 3318.4, "MP2": 3317.7, "CCSD(T)": 3317.9, "ZBL": 3513.3, "Kr–C": 3409.5, "Molière": 3269.1}, {"distance_Å": 0.2, "r²SCAN": 1970.2, "LDA": 1968.5, "PBE0": 1969.7, "ωB97M-V": 1970.4, "Hartree–Fock": 1970.9, "MP2": 1969.9, "CCSD(T)": 1970.2, "ZBL": 2053.9, "Kr–C": 1990.4, "Molière": 1920.1}, {"distance_Å": 0.25, "r²SCAN": 1280.0, "LDA": 1278.0, "PBE0": 1279.6, "ωB97M-V": 1280.3, "Hartree–Fock": 1281.2, "MP2": 1280.2, "CCSD(T)": 1280.3, "ZBL": 1302.2, "Kr–C": 1266.7, "Molière": 1238.4}, {"distance_Å": 0.3, "r²SCAN": 863.0, "LDA": 861.2, "PBE0": 862.7, "ωB97M-V": 863.1, "Hartree–Fock": 863.9, "MP2": 863.1, "CCSD(T)": 863.3, "ZBL": 871.4, "Kr–C": 852.4, "Molière": 851.4}, {"distance_Å": 0.35, "r²SCAN": 595.0, "LDA": 593.5, "PBE0": 594.7, "ωB97M-V": 594.9, "Hartree–Fock": 595.4, "MP2": 594.9, "CCSD(T)": 595.0, "ZBL": 606.7, "Kr–C": 596.6, "Molière": 612.7}, {"distance_Å": 0.4, "r²SCAN": 420.0, "LDA": 418.7, "PBE0": 419.8, "ωB97M-V": 419.9, "Hartree–Fock": 420.2, "MP2": 419.8, "CCSD(T)": 419.8, "ZBL": 435.6, "Kr–C": 430.0, "Molière": 456.0}, {"distance_Å": 0.45, "r²SCAN": 304.0, "LDA": 302.9, "PBE0": 303.9, "ωB97M-V": 304.0, "Hartree–Fock": 304.1, "MP2": 303.8, "CCSD(T)": 303.8, "ZBL": 320.6, "Kr–C": 317.2, "Molière": 347.9}, {"distance_Å": 0.5, "r²SCAN": 225.7, "LDA": 224.6, "PBE0": 225.6, "ωB97M-V": 225.8, "Hartree–Fock": 225.9, "MP2": 225.5, "CCSD(T)": 225.6, "ZBL": 241.0, "Kr–C": 238.5, "Molière": 270.5}, {"distance_Å": 0.6, "r²SCAN": 133.0, "LDA": 131.8, "PBE0": 133.0, "ωB97M-V": 133.2, "Hartree–Fock": 133.5, "MP2": 132.9, "CCSD(T)": 133.0, "ZBL": 143.0, "Kr–C": 141.2, "Molière": 170.2}, {"distance_Å": 0.7, "r²SCAN": 83.57, "LDA": 82.1, "PBE0": 83.49, "ωB97M-V": 83.71, "Hartree–Fock": 84.45, "MP2": 83.46, "CCSD(T)": 83.62, "ZBL": 89.26, "Kr–C": 87.7, "Molière": 111.1}, {"distance_Å": 0.8, "r²SCAN": 53.86, "LDA": 52.49, "PBE0": 53.83, "ωB97M-V": 54.02, "Hartree–Fock": 55.08, "MP2": 53.78, "CCSD(T)": 53.99, "ZBL": 57.89, "Kr–C": 56.57, "Molière": 74.37}, {"distance_Å": 0.9, "r²SCAN": 34.97, "LDA": 33.81, "PBE0": 34.97, "ωB97M-V": 35.11, "Hartree–Fock": 36.14, "MP2": 34.92, "CCSD(T)": 35.08, "ZBL": 38.67, "Kr–C": 37.58, "Molière": 50.64}, {"distance_Å": 1.0, "r²SCAN": 22.81, "LDA": 21.86, "PBE0": 22.82, "ωB97M-V": 22.93, "Hartree–Fock": 23.68, "MP2": 22.79, "CCSD(T)": 22.88, "ZBL": 26.44, "Kr–C": 25.56, "Molière": 34.95}, {"distance_Å": 1.1, "r²SCAN": 15.0, "LDA": 14.23, "PBE0": 15.03, "ωB97M-V": 15.11, "Hartree–Fock": 15.66, "MP2": 15.02, "CCSD(T)": 15.06, "ZBL": 18.43, "Kr–C": 17.71, "Molière": 24.37}, {"distance_Å": 1.2, "r²SCAN": 9.985, "LDA": 9.355, "PBE0": 10.02, "ωB97M-V": 10.09, "Hartree–Fock": 10.49, "MP2": 10.04, "CCSD(T)": 10.05, "ZBL": 13.06, "Kr–C": 12.46, "Molière": 17.14}, {"distance_Å": 1.3, "r²SCAN": 6.744, "LDA": 6.215, "PBE0": 6.789, "ωB97M-V": 6.841, "Hartree–Fock": 7.159, "MP2": 6.825, "CCSD(T)": 6.819, "ZBL": 9.39, "Kr–C": 8.87, "Molière": 12.14}, {"distance_Å": 1.4, "r²SCAN": 4.626, "LDA": 4.173, "PBE0": 4.673, "ωB97M-V": 4.713, "Hartree–Fock": 4.981, "MP2": 4.725, "CCSD(T)": 4.708, "ZBL": 6.838, "Kr–C": 6.376, "Molière": 8.648}, {"distance_Å": 1.5, "r²SCAN": 3.221, "LDA": 2.827, "PBE0": 3.267, "ωB97M-V": 3.298, "Hartree–Fock": 3.537, "MP2": 3.329, "CCSD(T)": 3.308, "ZBL": 5.039, "Kr–C": 4.619, "Molière": 6.193}, {"distance_Å": 1.6, "r²SCAN": 2.273, "LDA": 1.927, "PBE0": 2.315, "ωB97M-V": 2.339, "Hartree–Fock": 2.559, "MP2": 2.382, "CCSD(T)": 2.361, "ZBL": 3.754, "Kr–C": 3.369, "Molière": 4.455}, {"distance_Å": 1.8, "r²SCAN": 1.17, "LDA": 0.895, "PBE0": 1.198, "ωB97M-V": 1.211, "Hartree–Fock": 1.404, "MP2": 1.259, "CCSD(T)": 1.244, "ZBL": 2.147, "Kr–C": 1.819, "Molière": 2.331}, {"distance_Å": 2.0, "r²SCAN": 0.618, "LDA": 0.4, "PBE0": 0.631, "ωB97M-V": 0.637, "Hartree–Fock": 0.802, "MP2": 0.676, "CCSD(T)": 0.67, "ZBL": 1.272, "Kr–C": 0.998, "Molière": 1.235}, {"distance_Å": 2.2, "r²SCAN": 0.331, "LDA": 0.158, "PBE0": 0.33, "ωB97M-V": 0.332, "Hartree–Fock": 0.465, "MP2": 0.358, "CCSD(T)": 0.359, "ZBL": 0.777, "Kr–C": 0.554, "Molière": 0.661}, {"distance_Å": 2.4, "r²SCAN": 0.177, "LDA": 0.042, "PBE0": 0.168, "ωB97M-V": 0.167, "Hartree–Fock": 0.27, "MP2": 0.183, "CCSD(T)": 0.186, "ZBL": 0.487, "Kr–C": 0.311, "Molière": 0.357}, {"distance_Å": 2.6, "r²SCAN": 0.095, "LDA": -0.009, "PBE0": 0.081, "ωB97M-V": 0.079, "Hartree–Fock": 0.155, "MP2": 0.088, "CCSD(T)": 0.092, "ZBL": 0.313, "Kr–C": 0.175, "Molière": 0.194}, {"distance_Å": 2.8, "r²SCAN": 0.05, "LDA": -0.027, "PBE0": 0.036, "ωB97M-V": 0.033, "Hartree–Fock": 0.088, "MP2": 0.038, "CCSD(T)": 0.041, "ZBL": 0.204, "Kr–C": 0.1, "Molière": 0.106}], "closest_approach": {"about": "The turning point of a head-on collision with that energy in the centre-of-mass frame, by interpolating each method's energies.", "values": [{"energy_eV": 1, "distance_Å": {"r²SCAN": 1.849, "LDA": 1.771, "PBE0": 1.856, "ωB97M-V": 1.859, "Hartree–Fock": 1.92, "MP2": 1.874, "CCSD(T)": 1.87, "ZBL": 2.096, "Kr–C": 1.999, "Molière": 2.067}, "formulas'_errors_in_%_of_r²SCAN's_distance": {"ZBL": 13.4, "Kr–C": 8.2, "Molière": 11.8}, "of_the_methods_but_Hartree–Fock": {"spread_in_%_of_r²SCAN's_distance": 5.5, "against_ZBL": "all stop the atoms closer together"}}, {"energy_eV": 3, "distance_Å": {"r²SCAN": 1.52, "LDA": 1.485, "PBE0": 1.524, "ωB97M-V": 1.527, "Hartree–Fock": 1.55, "MP2": 1.531, "CCSD(T)": 1.529, "ZBL": 1.679, "Kr–C": 1.637, "Molière": 1.722}, "formulas'_errors_in_%_of_r²SCAN's_distance": {"ZBL": 10.4, "Kr–C": 7.7, "Molière": 13.3}, "of_the_methods_but_Hartree–Fock": {"spread_in_%_of_r²SCAN's_distance": 3.0, "against_ZBL": "all stop the atoms closer together"}}, {"energy_eV": 10, "distance_Å": {"r²SCAN": 1.2, "LDA": 1.184, "PBE0": 1.201, "ωB97M-V": 1.202, "Hartree–Fock": 1.212, "MP2": 1.201, "CCSD(T)": 1.201, "ZBL": 1.281, "Kr–C": 1.264, "Molière": 1.357}, "formulas'_errors_in_%_of_r²SCAN's_distance": {"ZBL": 6.8, "Kr–C": 5.4, "Molière": 13.1}, "of_the_methods_but_Hartree–Fock": {"spread_in_%_of_r²SCAN's_distance": 1.5, "against_ZBL": "all stop the atoms closer together"}}, {"energy_eV": 30, "distance_Å": {"r²SCAN": 0.936, "LDA": 0.927, "PBE0": 0.936, "ωB97M-V": 0.937, "Hartree–Fock": 0.944, "MP2": 0.935, "CCSD(T)": 0.936, "ZBL": 0.966, "Kr–C": 0.958, "Molière": 1.042}, "formulas'_errors_in_%_of_r²SCAN's_distance": {"ZBL": 3.3, "Kr–C": 2.4, "Molière": 11.4}, "of_the_methods_but_Hartree–Fock": {"spread_in_%_of_r²SCAN's_distance": 1.0, "against_ZBL": "all stop the atoms closer together"}}, {"energy_eV": 100, "distance_Å": {"r²SCAN": 0.66, "LDA": 0.657, "PBE0": 0.66, "ωB97M-V": 0.661, "Hartree–Fock": 0.662, "MP2": 0.66, "CCSD(T)": 0.66, "ZBL": 0.675, "Kr–C": 0.672, "Molière": 0.726}, "formulas'_errors_in_%_of_r²SCAN's_distance": {"ZBL": 2.2, "Kr–C": 1.7, "Molière": 9.9}, "of_the_methods_but_Hartree–Fock": {"spread_in_%_of_r²SCAN's_distance": 0.5, "against_ZBL": "all stop the atoms closer together"}}, {"energy_eV": 300, "distance_Å": {"r²SCAN": 0.4521, "LDA": 0.4515, "PBE0": 0.4521, "ωB97M-V": 0.4521, "Hartree–Fock": 0.4522, "MP2": 0.452, "CCSD(T)": 0.4521, "ZBL": 0.4614, "Kr–C": 0.4596, "Molière": 0.479}, "formulas'_errors_in_%_of_r²SCAN's_distance": {"ZBL": 2.0, "Kr–C": 1.6, "Molière": 5.9}, "of_the_methods_but_Hartree–Fock": {"spread_in_%_of_r²SCAN's_distance": 0.1, "against_ZBL": "all stop the atoms closer together"}}, {"energy_eV": 1000, "distance_Å": {"r²SCAN": 0.2809, "LDA": 0.2807, "PBE0": 0.2808, "ωB97M-V": 0.2809, "Hartree–Fock": 0.281, "MP2": 0.2809, "CCSD(T)": 0.2809, "ZBL": 0.2822, "Kr–C": 0.2791, "Molière": 0.2777}, "formulas'_errors_in_%_of_r²SCAN's_distance": {"ZBL": 0.5, "Kr–C": -0.6, "Molière": -1.2}, "of_the_methods_but_Hartree–Fock": {"spread_in_%_of_r²SCAN's_distance": 0.1, "against_ZBL": "all stop the atoms closer together"}}, {"energy_eV": 3000, "distance_Å": {"r²SCAN": 0.1587, "LDA": 0.1587, "PBE0": 0.1587, "ωB97M-V": 0.1587, "Hartree–Fock": 0.1588, "MP2": 0.1587, "CCSD(T)": 0.1587, "ZBL": 0.1637, "Kr–C": 0.161, "Molière": 0.1574}, "formulas'_errors_in_%_of_r²SCAN's_distance": {"ZBL": 3.1, "Kr–C": 1.4, "Molière": -0.9}, "of_the_methods_but_Hartree–Fock": {"spread_in_%_of_r²SCAN's_distance": 0.0, "against_ZBL": "all stop the atoms closer together"}}]}, "momentum_transfer_cross_section": {"about": "The classical scattering integral of 1 − cos θ over the impact area, at that energy in the centre-of-mass frame, by our own quadrature. A calculated curve counts only where it's positive, so the pair's attraction is left out. The nuclear stopping is the energy that the moving atom loses to one at rest, integrated over the impact area, and so is that area times half its loss in a head-on collision. It's for the elements' mean masses, and leaves out electronic stopping.", "values": [{"energy_eV": 100, "area_Å²": {"r²SCAN": 1.74, "LDA": 1.72, "PBE0": 1.74, "ωB97M-V": 1.75, "Hartree–Fock": 1.76, "MP2": 1.74, "CCSD(T)": 1.74, "ZBL": 1.82, "Kr–C": 1.8, "Molière": 2.13}, "formulas'_errors_in_%_of_r²SCAN's_area": {"ZBL": 4.2, "Kr–C": 3.0, "Molière": 21.9}, "nuclear_stopping": {"He on In": {"energy_in_the_laboratory_eV": 103, "eV_Å²": {"r²SCAN": 11.7, "ZBL": 12.2}}, "In on He": {"energy_in_the_laboratory_eV": 2969, "eV_Å²": {"r²SCAN": 337.0, "ZBL": 351.0}}}}, {"energy_eV": 300, "area_Å²": {"r²SCAN": 0.853, "LDA": 0.849, "PBE0": 0.853, "ωB97M-V": 0.854, "Hartree–Fock": 0.855, "MP2": 0.852, "CCSD(T)": 0.853, "ZBL": 0.891, "Kr–C": 0.884, "Molière": 1.0}, "formulas'_errors_in_%_of_r²SCAN's_area": {"ZBL": 4.4, "Kr–C": 3.6, "Molière": 17.3}, "nuclear_stopping": {"He on In": {"energy_in_the_laboratory_eV": 310, "eV_Å²": {"r²SCAN": 17.2, "ZBL": 18.0}}, "In on He": {"energy_in_the_laboratory_eV": 8906, "eV_Å²": {"r²SCAN": 495.0, "ZBL": 517.0}}}}, {"energy_eV": 1000, "area_Å²": {"r²SCAN": 0.352, "LDA": 0.351, "PBE0": 0.352, "ωB97M-V": 0.352, "Hartree–Fock": 0.352, "MP2": 0.352, "CCSD(T)": 0.352, "ZBL": 0.359, "Kr–C": 0.354, "Molière": 0.366}, "formulas'_errors_in_%_of_r²SCAN's_area": {"ZBL": 1.9, "Kr–C": 0.5, "Molière": 4.0}, "nuclear_stopping": {"He on In": {"energy_in_the_laboratory_eV": 1035, "eV_Å²": {"r²SCAN": 23.7, "ZBL": 24.2}}, "In on He": {"energy_in_the_laboratory_eV": 29686, "eV_Å²": {"r²SCAN": 680.0, "ZBL": 693.0}}}}, {"energy_eV": 3000, "area_Å²": {"r²SCAN": 0.13, "LDA": 0.129, "PBE0": 0.129, "ωB97M-V": 0.13, "Hartree–Fock": 0.13, "MP2": 0.129, "CCSD(T)": 0.13, "ZBL": 0.134, "Kr–C": 0.13, "Molière": 0.127}, "formulas'_errors_in_%_of_r²SCAN's_area": {"ZBL": 3.4, "Kr–C": 0.6, "Molière": -1.9}, "nuclear_stopping": {"He on In": {"energy_in_the_laboratory_eV": 3105, "eV_Å²": {"r²SCAN": 26.2, "ZBL": 27.1}}, "In on He": {"energy_in_the_laboratory_eV": 89058, "eV_Å²": {"r²SCAN": 751.0, "ZBL": 776.0}}}}]}, "electronic_states": {"about": "In r²SCAN. The screening is the energy as a share of the bare nuclei's repulsion. The spin is the excess of electrons with one spin over those with the other, or 2S. Where S² is well over S(S + 1), the determinant mixes several spin states, and its spin needn't be the true ground state's. Other methods' spins are given where their lowest configuration's differs. A dipole is positive if the second atom's end is. The next configuration's energy is over the lowest's, and is given only where one that was run lies within 1 eV. It has to differ in its numbers of σ, π, δ or φ electrons, or of doubly filled orbitals.", "values": [{"distance_Å": 0.07, "screening": 0.566, "electrons": "21 σ, 22 π, 8 δ", "spin": 3, "S²": 3.75, "highest_filled_level_eV": -5.68, "dipole_D": 0.06, "starts_tried": 10}, {"distance_Å": 0.1, "screening": 0.469, "electrons": "21 σ, 22 π, 8 δ", "spin": 3, "S²": 3.75, "highest_filled_level_eV": -5.62, "dipole_D": 0.14, "starts_tried": 11}, {"distance_Å": 0.125, "screening": 0.404, "electrons": "21 σ, 22 π, 8 δ", "spin": 3, "S²": 3.75, "highest_filled_level_eV": -5.59, "dipole_D": 0.16, "starts_tried": 11}, {"distance_Å": 0.15, "screening": 0.353, "electrons": "21 σ, 22 π, 8 δ", "spin": 3, "S²": 3.75, "highest_filled_level_eV": -5.58, "dipole_D": 0.16, "starts_tried": 11}, {"distance_Å": 0.2, "screening": 0.279, "electrons": "21 σ, 22 π, 8 δ", "spin": 3, "S²": 3.75, "highest_filled_level_eV": -5.55, "dipole_D": 0.18, "next_configuration_eV": 0.99, "starts_tried": 11}, {"distance_Å": 0.25, "screening": 0.227, "electrons": "21 σ, 22 π, 8 δ", "spin": 3, "S²": 3.75, "highest_filled_level_eV": -5.42, "dipole_D": 0.23, "next_configuration_eV": 0.61, "starts_tried": 10}, {"distance_Å": 0.3, "screening": 0.183, "electrons": "21 σ, 22 π, 8 δ", "spin": 3, "S²": 3.75, "highest_filled_level_eV": -5.29, "dipole_D": 0.27, "spin_in_other_methods": {"LDA": 1, "ωB97M-V": 1}, "next_configuration_eV": 0.24, "starts_tried": 10}, {"distance_Å": 0.35, "screening": 0.148, "electrons": "21 σ, 22 π, 8 δ", "spin": 3, "S²": 3.75, "highest_filled_level_eV": -5.24, "dipole_D": 0.28, "spin_in_other_methods": {"LDA": 1, "PBE0": 1, "ωB97M-V": 1, "CCSD(T)": 1}, "next_configuration_eV": 0.11, "starts_tried": 10}, {"distance_Å": 0.4, "screening": 0.119, "electrons": "21 σ, 22 π, 8 δ", "spin": 3, "S²": 3.75, "highest_filled_level_eV": -5.24, "dipole_D": 0.25, "spin_in_other_methods": {"LDA": 1, "PBE0": 1, "ωB97M-V": 1, "CCSD(T)": 1}, "next_configuration_eV": 0.11, "starts_tried": 10}, {"distance_Å": 0.45, "screening": 0.0969, "electrons": "21 σ, 22 π, 8 δ", "spin": 3, "S²": 3.75, "highest_filled_level_eV": -5.23, "dipole_D": 0.19, "spin_in_other_methods": {"LDA": 1, "ωB97M-V": 1, "CCSD(T)": 1}, "next_configuration_eV": 0.15, "starts_tried": 10}, {"distance_Å": 0.5, "screening": 0.08, "electrons": "21 σ, 22 π, 8 δ", "spin": 3, "S²": 3.75, "highest_filled_level_eV": -5.21, "dipole_D": 0.1, "spin_in_other_methods": {"LDA": 1, "ωB97M-V": 1, "CCSD(T)": 1}, "next_configuration_eV": 0.19, "starts_tried": 10}, {"distance_Å": 0.6, "screening": 0.0566, "electrons": "21 σ, 22 π, 8 δ", "spin": 3, "S²": 3.75, "highest_filled_level_eV": -5.1, "dipole_D": -0.22, "spin_in_other_methods": {"LDA": 1, "PBE0": 1, "ωB97M-V": 1, "CCSD(T)": 1}, "next_configuration_eV": 0.13, "starts_tried": 10}, {"distance_Å": 0.7, "screening": 0.0415, "electrons": "22 σ, 21 π, 8 δ", "spin": 1, "S²": 0.76, "highest_filled_level_eV": -4.55, "dipole_D": -2.49, "spin_in_other_methods": {"Hartree–Fock": 3}, "next_configuration_eV": 0.13, "starts_tried": 9}, {"distance_Å": 0.8, "screening": 0.0305, "electrons": "22 σ, 21 π, 8 δ", "spin": 1, "S²": 0.76, "highest_filled_level_eV": -4.24, "dipole_D": -3.13, "spin_in_other_methods": {"Hartree–Fock": 3}, "next_configuration_eV": 0.53, "starts_tried": 10}, {"distance_Å": 0.9, "screening": 0.0223, "electrons": "22 σ, 21 π, 8 δ", "spin": 1, "S²": 0.76, "highest_filled_level_eV": -3.98, "dipole_D": -3.33, "next_configuration_eV": 0.96, "starts_tried": 10}, {"distance_Å": 1.0, "screening": 0.0162, "electrons": "22 σ, 21 π, 8 δ", "spin": 1, "S²": 0.76, "highest_filled_level_eV": -3.78, "dipole_D": -3.23, "starts_tried": 10}, {"distance_Å": 1.1, "screening": 0.0117, "electrons": "22 σ, 21 π, 8 δ", "spin": 1, "S²": 0.76, "highest_filled_level_eV": -3.63, "dipole_D": -3.03, "starts_tried": 9}, {"distance_Å": 1.2, "screening": 0.00849, "electrons": "22 σ, 21 π, 8 δ", "spin": 1, "S²": 0.76, "highest_filled_level_eV": -3.51, "dipole_D": -2.8, "starts_tried": 9}, {"distance_Å": 1.3, "screening": 0.00621, "electrons": "22 σ, 21 π, 8 δ", "spin": 1, "S²": 0.76, "highest_filled_level_eV": -3.41, "dipole_D": -2.56, "starts_tried": 9}, {"distance_Å": 1.4, "screening": 0.00459, "electrons": "22 σ, 21 π, 8 δ", "spin": 1, "S²": 0.76, "highest_filled_level_eV": -3.32, "dipole_D": -2.32, "starts_tried": 7}, {"distance_Å": 1.5, "screening": 0.00342, "electrons": "22 σ, 21 π, 8 δ", "spin": 1, "S²": 0.76, "highest_filled_level_eV": -3.24, "dipole_D": -2.07, "starts_tried": 7}, {"distance_Å": 1.6, "screening": 0.00258, "electrons": "22 σ, 21 π, 8 δ", "spin": 1, "S²": 0.76, "highest_filled_level_eV": -3.18, "dipole_D": -1.83, "starts_tried": 6}, {"distance_Å": 1.8, "screening": 0.00149, "electrons": "22 σ, 21 π, 8 δ", "spin": 1, "S²": 0.76, "highest_filled_level_eV": -3.1, "dipole_D": -1.39, "starts_tried": 6}, {"distance_Å": 2.0, "screening": 0.000876, "electrons": "22 σ, 21 π, 8 δ", "spin": 1, "S²": 0.76, "highest_filled_level_eV": -3.05, "dipole_D": -1.02, "starts_tried": 6}, {"distance_Å": 2.2, "screening": 0.000515, "electrons": "22 σ, 21 π, 8 δ", "spin": 1, "S²": 0.76, "highest_filled_level_eV": -3.04, "dipole_D": -0.72, "next_configuration_eV": 0.94, "starts_tried": 6}, {"distance_Å": 2.4, "screening": 0.000301, "electrons": "22 σ, 21 π, 8 δ", "spin": 1, "S²": 0.76, "highest_filled_level_eV": -3.03, "dipole_D": -0.49, "next_configuration_eV": 0.66, "starts_tried": 6}, {"distance_Å": 2.6, "screening": 0.000174, "electrons": "22 σ, 21 π, 8 δ", "spin": 1, "S²": 0.76, "highest_filled_level_eV": -3.04, "dipole_D": -0.33, "next_configuration_eV": 0.45, "starts_tried": 6}, {"distance_Å": 2.8, "screening": 0.0001, "electrons": "22 σ, 21 π, 8 δ", "spin": 1, "S²": 0.76, "highest_filled_level_eV": -3.04, "dipole_D": -0.22, "next_configuration_eV": 0.3, "starts_tried": 6}]}, "convergence_with_the_basis": [{"distance_Å": 0.15, "r²SCAN_eV": {"double_zeta": 3322.3, "triple_zeta": 3318.3, "quadruple_zeta": 3317.3}, "triple_over_quadruple_in_%": 0.0}, {"distance_Å": 0.45, "r²SCAN_eV": {"double_zeta": 306.2, "triple_zeta": 304.0, "quadruple_zeta": 303.1}, "triple_over_quadruple_in_%": 0.3}, {"distance_Å": 0.9, "r²SCAN_eV": {"double_zeta": 35.38, "triple_zeta": 34.97, "quadruple_zeta": 34.92}, "triple_over_quadruple_in_%": 0.1}, {"distance_Å": 1.5, "r²SCAN_eV": {"double_zeta": 3.257, "triple_zeta": 3.221, "quadruple_zeta": 3.216}, "triple_over_quadruple_in_%": 0.2}], "against_VASP": {"about": "How close VASP's PAW files can come. These are other runs than those above: r²SCAN without spin and with Fermi smearing of 0.3 eV, for the pair and its atoms, so that both codes treat spin and occupations alike. The values are free energies. VASP had its PBE-made files, a cubic box of 11 Å and the stated cutoff. Its error is against PySCF with all electrons, and includes those of its frozen cores, its overlapping spheres, its cutoff and its box, and that of PySCF's basis. The box's reached 3.5% in tests with Cs, at 3 eV. VASP's error is given as a percentage only where the all-electron repulsion is over 3 eV. A null is a run that didn't converge or finish, as VASP's may not where its spheres overlap far.", "values": [{"distance_Å": 0.5, "all_electrons_eV": 226.0, "VASP_eV": {"He and In at 400 eV": 70.02, "He and In_d at 400 eV": 196.3, "He_GW and In_sv_GW at 900 eV": 276.0}, "error_in_%": {"He and In at 400 eV": -69.0, "He and In_d at 400 eV": -13.2, "He_GW and In_sv_GW at 900 eV": 22.1}}, {"distance_Å": 0.6, "all_electrons_eV": 133.3, "VASP_eV": {"He and In at 400 eV": 48.84, "He and In_d at 400 eV": 121.8, "He_GW and In_sv_GW at 900 eV": 156.0}, "error_in_%": {"He and In at 400 eV": -63.4, "He and In_d at 400 eV": -8.6, "He_GW and In_sv_GW at 900 eV": 17.1}}, {"distance_Å": 0.7, "all_electrons_eV": 83.7, "VASP_eV": {"He and In at 400 eV": 35.5, "He and In_d at 400 eV": 74.1, "He_GW and In_sv_GW at 900 eV": 91.97}, "error_in_%": {"He and In at 400 eV": -57.6, "He and In_d at 400 eV": -11.5, "He_GW and In_sv_GW at 900 eV": 9.9}}, {"distance_Å": 0.8, "all_electrons_eV": 54.0, "VASP_eV": {"He and In at 400 eV": 26.48, "He and In_d at 400 eV": 44.52, "He_GW and In_sv_GW at 900 eV": 56.16}, "error_in_%": {"He and In at 400 eV": -51.0, "He and In_d at 400 eV": -17.6, "He_GW and In_sv_GW at 900 eV": 4.0}}, {"distance_Å": 0.9, "all_electrons_eV": 35.1, "VASP_eV": {"He and In at 400 eV": 19.99, "He and In_d at 400 eV": 27.46, "He_GW and In_sv_GW at 900 eV": 35.39}, "error_in_%": {"He and In at 400 eV": -43.0, "He and In_d at 400 eV": -21.7, "He_GW and In_sv_GW at 900 eV": 0.8}}, {"distance_Å": 1.0, "all_electrons_eV": 22.92, "VASP_eV": {"He and In at 400 eV": 15.06, "He and In_d at 400 eV": 18.04, "He_GW and In_sv_GW at 900 eV": 22.85}, "error_in_%": {"He and In at 400 eV": -34.3, "He and In_d at 400 eV": -21.3, "He_GW and In_sv_GW at 900 eV": -0.3}}, {"distance_Å": 1.1, "all_electrons_eV": 15.1, "VASP_eV": {"He and In at 400 eV": 11.26, "He and In_d at 400 eV": 12.65, "He_GW and In_sv_GW at 900 eV": 15.05}, "error_in_%": {"He and In at 400 eV": -25.4, "He and In_d at 400 eV": -16.2, "He_GW and In_sv_GW at 900 eV": -0.3}}, {"distance_Å": 1.2, "all_electrons_eV": 10.08, "VASP_eV": {"He and In at 400 eV": 8.403, "He and In_d at 400 eV": 9.17, "He_GW and In_sv_GW at 900 eV": 10.09}, "error_in_%": {"He and In at 400 eV": -16.6, "He and In_d at 400 eV": -9.0, "He_GW and In_sv_GW at 900 eV": 0.1}}, {"distance_Å": 1.3, "all_electrons_eV": 6.835, "VASP_eV": {"He and In at 400 eV": 6.296, "He and In_d at 400 eV": 6.641, "He_GW and In_sv_GW at 900 eV": 6.864}, "error_in_%": {"He and In at 400 eV": -7.9, "He and In_d at 400 eV": -2.8, "He_GW and In_sv_GW at 900 eV": 0.4}}, {"distance_Å": 1.4, "all_electrons_eV": 4.714, "VASP_eV": {"He and In at 400 eV": 4.738, "He and In_d at 400 eV": 4.74, "He_GW and In_sv_GW at 900 eV": 4.737}, "error_in_%": {"He and In at 400 eV": 0.5, "He and In_d at 400 eV": 0.5, "He_GW and In_sv_GW at 900 eV": 0.5}}, {"distance_Å": 1.5, "all_electrons_eV": 3.308, "VASP_eV": {"He and In at 400 eV": 3.545, "He and In_d at 400 eV": 3.359, "He_GW and In_sv_GW at 900 eV": 3.319}, "error_in_%": {"He and In at 400 eV": 7.1, "He and In_d at 400 eV": 1.5, "He_GW and In_sv_GW at 900 eV": 0.3}}, {"distance_Å": 1.6, "all_electrons_eV": 2.36, "VASP_eV": {"He and In at 400 eV": 2.602, "He and In_d at 400 eV": 2.394, "He_GW and In_sv_GW at 900 eV": 2.363}}]}, "run_times": ["a free atom's levels in PySCF, in r²SCAN and then Hartree–Fock, to choose its frozen core, 2 runs (1 atoms): 2 to 3 s each on 16 vCPUs (AMD EPYC).", "all-electron runs of a free atom in PySCF: a search of its configurations in r²SCAN, and then LDA, PBE0, ωB97M-V, Hartree–Fock, MP2 and CCSD(T), 2 runs (1 atoms): 6 to 30 s each on 16 vCPUs (AMD EPYC, Intel Xeon).", "all-electron runs of the pair at each distance in PySCF: a search of its configurations in r²SCAN, and then LDA, PBE0, ωB97M-V, Hartree–Fock, MP2 and CCSD(T) (2 atoms): 620 s on 32 vCPUs (AMD EPYC).", "a search of the pair's configurations, in all-electron Hartree–Fock in PySCF (2 atoms): 115 s on 16 vCPUs (AMD EPYC).", "all-electron r²SCAN single points without spin in PySCF, of the pair and its atoms (2 atoms): 51 s on 16 vCPUs (AMD EPYC)."]}